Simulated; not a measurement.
{"formula": "CeS4Cl4", "space_group": "P-1", "property": "band gap", "method": {"name": "HSE06, without phonons or spin–orbit coupling", "program": "dft", "known_error": "In our tests HSE06 left no gap in two magnets that are measured to have one of about 1 eV or more."}, "notes": ["The calculation keeps the crystal's symmetry, so it could miss a gap that needs orbitals or charges to order, or atoms to pair.", "The remaining notes are on the crystal's structure and ground state.", "r²SCAN leaves the 4f electron of trivalent Ce at the Fermi level, which can make an insulator a metal. A partly filled 4f shell has several states in r²SCAN, and a calculation can end in one that is up to 0.1 eV per atom above the lowest.", "Without a U, r²SCAN+rVV10 can turn an insulating oxide or halide with moments into a metal.", "r²SCAN+rVV10 can give a metal moments that are too large, or that the real one lacks, and can choose the wrong order."], "caution": "The crystal's structure or ground state is in some doubt; see the notes after the results.", "values": {"band_gap_eV": 0.0, "sizes_of_the_largest_moments_within_atomic_spheres_μB": {"Ce": 0.7}}, "structure": {"cell": {"a": 4.018, "b": 6.817, "c": 9.269, "alpha": 82.87, "beta": 86.52, "gamma": 74.55}, "sites": [["Ce", "1a", 0, 0, 0], ["S", "2i", 0.2828, 0.5454, 0.6522], ["S", "2i", 0.4198, 0.3018, 0.4393], ["Cl", "2i", 0.0269, 0.8811, 0.2756], ["Cl", "2i", 0.3695, 0.271, 0.0374]], "relaxed_in": "r²SCAN+rVV10", "starting_structure": "a calculated one from the Alexandria database"}, "ground_state": {"method": "r²SCAN+rVV10", "program": "dft", "energy_above_hull_meV_per_atom": 109, "band_gap_eV": 0.0, "magnetic_order": "ferromagnetic", "kind_of_order_is_decided_in_this_method": false}, "notes_on_the_results": {"notes": ["Neither spin has a gap at the Fermi level in HSE06.", "The remaining notes are on the crystal's structure and ground state.", "The magnetic order is undecided, since the lowest states are too close to rank with confidence."]}, "run_times": {"this_property": ["HSE06 single point with band energies, 2 runs (9 atoms, 72 k-points, bands at 10 k-points, spin-polarised): 35 to 37 min each on 16 vCPUs (Intel Xeon).", "PBEsol+U single point, with its SCF unconverged (9 atoms, 16 k-points, spin-polarised): 35 s on 4 vCPUs (Intel Xeon).", "PBEsol+U single point, 2 runs (9 atoms, 16 k-points, spin-polarised): 14 s to 3.6 min each on 4 vCPUs (Intel Xeon).", "PBEsol+U search for the lowest filling of the orbitals (9 atoms, 16 k-points, spin-polarised, light settings): 27 s on 4 vCPUs (Intel Xeon).", "HSE06 single point with band energies, with its SCF unconverged (9 atoms, 72 k-points, bands at 10 k-points, spin-polarised): 2.4 min on 16 vCPUs (Intel Xeon).", "Together these used 20 vCPU-hours."]}}